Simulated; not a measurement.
{"formula": "BaWO4", "space_group": "P2_1/m", "property": "electric field gradients and quadrupole couplings", "method": {"name": "r²SCAN", "program": "dft", "known_error": "In our tests on 74 crystals, 83 quadrupole couplings of various elements lay typically 10% from the measured ones, and within 25% four times in five, though small ones can be far off."}, "notes": ["The gradients are for atoms at rest. Vzz is the tensor's principal value of largest size. A coupling is the size of eQVzz/h, for the isotope's tabulated quadrupole moment Q (Stone, IAEA, INDC(NDS)-0833, 2021). A site's number counts its element's sites in the structure's order.", "Spin–orbit coupling is left out, which can move the gradients at and beside W. In our tests it moved some heavy elements' by next to nothing, and Bi's in Bi₂Se₃ by over half.", "We haven't compared a gradient at W with measurement, so the known error doesn't cover it.", "The remaining notes are on the crystal's structure and ground state.", "The gap in r²SCAN is typically 20 to 30% too narrow, by our tests."], "structure": {"cell": {"a": 4.336, "b": 5.689, "c": 7.541, "beta": 105.26}, "sites": [["Ba", "2e", 0.3186, 0.25, 0.6908], ["W", "2e", 0.1696, 0.25, 0.1836], ["O", "2a", 0, 0, 0], ["O", "2e", 0.5718, 0.25, 0.167], ["O", "4f", 0.1888, 0.0237, 0.3563]], "relaxed_in": "r²SCAN", "starting_structure": "a calculated one from the Materials Project"}, "values": {"sites": {"Ba": {"Vzz_1e21_V_per_m2": 11.4, "asymmetry": 0.67, "isotope": "137Ba", "quadrupole_coupling_size_MHz": 65.0, "highest_NQR_line_MHz": 34.8}, "W": {"Vzz_1e21_V_per_m2": 51.3, "asymmetry": 0.18}, "O1": {"Vzz_1e21_V_per_m2": 5.19, "asymmetry": 0.3, "Vzz_axis": "at 21° to its shortest bond (to W)", "isotope": "17O", "quadrupole_coupling_size_MHz": 3.21, "highest_NQR_line_MHz": 0.947}, "O2": {"Vzz_1e21_V_per_m2": 2.92, "asymmetry": 0.01, "Vzz_axis": "towards a neighbouring W", "isotope": "17O", "quadrupole_coupling_size_MHz": 1.81, "highest_NQR_line_MHz": 0.543}, "O3": {"Vzz_1e21_V_per_m2": 2.77, "asymmetry": 0.39, "Vzz_axis": "at 57° to its shortest bond (to W)", "isotope": "17O", "quadrupole_coupling_size_MHz": 1.72, "highest_NQR_line_MHz": 0.501}}}, "ground_state": {"method": "r²SCAN", "program": "dft", "energy_above_hull_meV_per_atom": 85, "magnetic_order": "none"}, "notes_on_the_results": {"notes": ["By Löwdin's projections, O1's p orbital along the axis of Vzz holds 1.58 electrons, and the two across it 1.71 each on average; O2's p orbital along the axis of Vzz holds 1.55 electrons, and the two across it 1.64 each on average; O3's p orbital along the axis of Vzz holds 1.58 electrons, and the two across it 1.64 each on average. These counts move charge from anions to cations, so they compare only between sites with like neighbours, and to about 0.03 electron. In our tests an imbalance of under 0.2 electron followed the gradient poorly.", "The remaining notes are on the crystal's structure and ground state.", "The crystal lies 85 meV per atom above another structure of this formula, one from the Materials Project in space group I4_1/a."]}, "run_times": {"this_property": ["r²SCAN single point with electric field gradients (12 atoms, 216 k-points): 15 s on 4 vCPUs (AMD EPYC).", "r²SCAN single point (12 atoms, 216 k-points): 23 s on 4 vCPUs (AMD EPYC).", "Together these used 2.5 vCPU-minutes."]}}